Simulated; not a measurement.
{"material": "P6₃/mmc Pr(0001) on P3₁21 IrGe₄(10-11)", "family": "joints between two conductors", "design": {"substrate": "IrGe4", "film": "Pr", "fit": 1}, "method": "One abrupt interface between two stoichiometric slabs in vacuum, at 0 K, with the film strained to the substrate. Indices are on the axes of each space group's standard setting. Each crystal was relaxed beforehand in r²SCAN+rVV10 in VASP. The learned potential PET-MAD ranked its faces and endings, and with D3 chose the arrangement, and but for magnetic metals and some other magnets set the film's thinning and inner displacements and each slab's far face, which DFT holds as they are. r²SCAN+rVV10 in our DFT code (PAW, 480 eV, dipole correction) relaxed up to 6 Å on each side of the interface, and the same atoms of each slab alone, for up to three pairs of endings. The values are those of the pair with the highest work of separation less the cost of its two cuts, which is the potential's less what the bare slabs gain in DFT.", "check_against_measurements": {"summary": "The works were compared with published values for 30 pairs. The 6 pairs of solid elements, whose values rest on estimated surface energies, were 0.27 J/m² off (root mean square), but the 24 of a metal on a carbide, nitride or boride, mostly measured as liquid drops and then raised by 28% (the median by which the solid metals' calculated surface energies exceed their liquids' measured surface tensions), were 1.3 J/m² too high on average, and their differences hardly beat predicting none (1.15 against 1.26 J/m²). The work functions of 41 faces, nearly all of elements, were 0.31 eV off, and 0.11 eV too low on average. Works between other compounds, and the distance, are unchecked. About a fifth of the library was added after this comparison: most of its magnets, ordered alloys and semimetals, every crystal of over 24 atoms, and those with Pr, Nd or a noble gas.", "properties": {"work of separation": {"bar": "missed, with an error in a change of 1.18 J/m², against a bar of 0.45 and 1.44 for predicting no change", "least_change_taken_as_resolved": "1.45 J/m²"}, "contact potential": {"bar": "missed, with an error in a change of 0.41 eV, against a bar of 0.30 and 0.82 for predicting no change", "least_change_taken_as_resolved": "0.45 eV"}}}, "warnings": ["The 4f electrons of Pr are held in the core, as for a trivalent atom, by pslibrary's PAW files with an added f projector that was set by agreement with VASP.", "Nothing tests how far the two crystals would react in time, or whether this interface could be grown. Other faces, endings or oxygen contents can give very different values."], "substrate": {"formula": "IrGe4", "space_group": "P3_121", "lattice_lengths_A": [6.206, 6.206, 7.779], "face": "(10-11)", "cells_in_the_ending": 1, "outer_planes_before_relaxing": "Ge₃, Ge at 0.5 Å, Ir₃ at 1.1 Å, Ge at 1.7 Å", "on_the_relaxed_bare_face": "each element's outermost atom lies at a depth of 0.0 Å for Ge and 1.1 Å for Ir", "bare_work_function_eV": 4.65}, "film": {"formula": "Pr", "space_group": "P6_3/mmc", "lattice_lengths_A": [3.727, 3.727, 11.948], "face": "(0001)", "cells_in_the_ending": 1, "outer_planes_before_relaxing": "Pr, Pr at 3.0 Å", "note": "The lattice lengths are the unstrained crystal's, and the bare levels the strained film's.", "bare_work_function_eV": 3.4}, "fit": "5 cells of Pr(0001) on 1 of IrGe₄(10-11), with [1-100] along [1-210], in 58.7 Å² and 65 atoms; the film is strained by +1.5% and −3.9% in the plane and +1.4% along its normal", "values": {"work_of_separation_J_per_m2": 3.02, "shortest_distance_across_A": 2.86, "contact_potential_eV": -1.25}, "standard_errors": {}, "definitions": {"work_of_separation_J_per_m2": "The energy to part the interface into two relaxed slabs, with the film still strained.", "shortest_distance_across_A": "The shortest distance between an atom of the substrate and one of the film.", "contact_potential_eV": "The film's work function less the substrate's, on the bare faces that join."}, "search": ["the learned potential PET-MAD, with D3's dispersion, relaxed 64 placings of 2 pairs of endings, and has a work of separation of 2.85 J/m² for this one", "IrGe₄ ends, before relaxing and in one cell of its face, in Ge₃, Ge at 0.5 Å, Ir₃ at 1.1 Å, Ge at 1.7 Å", "Pr ends, before relaxing and in one cell of its face, in Pr, Pr at 3.0 Å", "the potential has no spin, and was given La in place of Pr"], "other_endings": ["in the same DFT with IrGe₄ ending in Ge₄, Ge₃ at 1.2 Å, Ge at 1.6 Å, Ir₃ at 2.2 Å, which ranks 0.34 J/m² behind: contact potential −1.40 eV and work of separation 2.66 J/m², with a bare work function of 4.80 eV for IrGe₄ and Pr–Ge nearest across (its joined cell's furthest atom, of Ge, moved 1.42 Å; less sure, for a rearranged joined cell)"], "bonding": "shortest distance across 2.86 Å (Pr–Ge, the film's atom first); contacts within 1.17 times their covalent radii and 0.7 Å of both atoms' shortest: Pr–Ge 25.6 per nm² at 2.86–3.27 Å, Pr–Ir 6.8 per nm² at 3.14–3.46 Å", "structure": {"cell_A": [[6.206, 0.0, 0.0], [-3.103, 9.455, 0.0], [0.0, 0.0, 38.4]], "symbols": "Ge Ge Ge Ge Ge Ge Ge Ge Ir Ir Ir Ge Ge Ge Ge Ge Ge Ge Ge Ge Ge Ge Ge Ir Ir Ir Ge Ge Ge Ge Ge Ge Ge Ge Ge Ge Ge Ge Ir Ir Ir Ge Ge Ge Ge Pr Pr Pr Pr Pr Pr Pr Pr Pr Pr Pr Pr Pr Pr Pr Pr Pr Pr Pr Pr", "substrate_atoms": 45, "positions_from_the_learned_potential_A": [[0.69, 6.22, 7.71], [3.25, 8.84, 7.67], [-0.42, 8.54, 8.15], [4.15, 1.26, 7.8], [3.15, 6.46, 8.87], [1.82, 3.15, 9.43], [-1.09, 4.59, 9.21], [0.05, 1.35, 9.57], [-2.09, 8.57, 10.17], [1.16, 5.45, 10.2], [4.06, 2.45, 10.24], [3.32, 0.07, 10.49], [-0.94, 6.59, 11.1], [1.93, 7.71, 11.07], [3.35, 4.74, 11.26], [0.84, 0.25, 12.37], [2.62, 2.27, 12.36], [-0.73, 2.28, 12.36], [0.78, 4.32, 12.39], [0.23, 9.37, 13.51], [-1.19, 6.29, 13.62], [2.17, 7.41, 13.64], [3.24, 4.5, 13.98], [4.09, 2.18, 14.51], [-1.97, 8.53, 14.58], [0.98, 5.43, 14.65], [0.12, 3.12, 15.21], [5.26, 0.19, 15.5], [1.91, 1.32, 15.52], [0.24, 7.69, 15.69], [3.86, 3.29, 16.74], [-0.51, 5.3, 16.79], [2.36, 5.35, 16.82], [-2.29, 7.37, 16.83], [0.21, 2.87, 17.92], [1.89, 9.31, 18.05], [2.09, 1.03, 18.03], [0.13, 7.56, 18.48], [0.9, 5.17, 18.88], [4.23, 2.18, 18.92], [-2.12, 8.46, 19.05], [2.94, 6.39, 19.85], [2.05, 3.16, 19.8], [-1.42, 4.43, 19.79], [-0.18, 0.86, 20.21], [-0.5, 8.41, 30.73], [-2.5, 8.41, 27.94], [-2.05, 6.35, 25.04], [2.91, 8.3, 22.4], [-0.5, 4.63, 30.73], [3.71, 4.62, 27.94], [3.79, 2.46, 24.93], [2.87, 4.62, 22.36], [2.6, 6.52, 30.73], [0.61, 6.51, 27.94], [0.73, 4.88, 24.95], [-0.34, 6.66, 21.38], [5.71, 0.85, 30.73], [3.71, 0.84, 27.94], [0.76, 8.45, 24.75], [2.87, 0.58, 21.11], [2.6, 2.74, 30.73], [0.61, 2.73, 27.94], [1.03, 1.04, 24.93], [-0.18, 2.96, 22.17]], "relaxed_positions_A": [[0.69, 6.22, 7.71], [3.25, 8.84, 7.67], [-0.42, 8.54, 8.15], [4.15, 1.26, 7.8], [3.15, 6.46, 8.87], [1.82, 3.15, 9.43], [-1.09, 4.59, 9.21], [0.05, 1.35, 9.57], [-2.09, 8.57, 10.17], [1.16, 5.45, 10.2], [4.06, 2.45, 10.24], [3.32, 0.07, 10.49], [-0.94, 6.59, 11.1], [1.93, 7.71, 11.07], [3.35, 4.74, 11.26], [0.84, 0.25, 12.37], [2.62, 2.27, 12.36], [-0.73, 2.28, 12.36], [0.78, 4.32, 12.39], [0.23, 9.37, 13.51], [-1.19, 6.29, 13.62], [2.17, 7.41, 13.64], [3.24, 4.5, 13.98], [4.09, 2.18, 14.51], [-1.97, 8.53, 14.58], [0.98, 5.43, 14.65], [0.13, 3.12, 15.22], [5.26, 0.18, 15.5], [1.91, 1.32, 15.54], [0.23, 7.7, 15.68], [3.82, 3.28, 16.74], [-0.46, 5.32, 16.79], [2.37, 5.38, 16.82], [-2.27, 7.38, 16.85], [0.2, 2.88, 17.93], [1.9, 9.33, 18.01], [2.1, 1.0, 18.06], [0.15, 7.6, 18.54], [0.91, 5.2, 18.93], [4.23, 2.19, 18.95], [-2.12, 8.48, 19.08], [2.96, 6.42, 19.84], [2.05, 3.14, 19.7], [-1.39, 4.47, 19.72], [-0.43, 0.68, 20.32], [-1.38, 8.4, 30.8], [-3.37, 8.4, 28.02], [-2.32, 6.49, 25.1], [2.68, 8.19, 22.41], [-1.38, 4.62, 30.8], [2.83, 4.61, 28.02], [3.78, 2.62, 25.02], [2.97, 4.51, 22.22], [1.73, 6.51, 30.8], [-0.27, 6.51, 28.02], [0.68, 4.77, 25.01], [-0.4, 6.62, 21.44], [4.83, 0.84, 30.8], [2.83, 0.83, 28.02], [0.55, 8.44, 24.97], [2.7, 0.65, 21.22], [1.73, 2.73, 30.8], [-0.27, 2.72, 28.02], [0.75, 0.9, 25.06], [-0.1, 2.97, 22.0]], "largest_force_eV_per_A": 0.062}, "run_times": ["structure search with the learned potential PET-MAD and D3 (65 atoms): 204 s on 16 vCPUs (Intel Xeon).", "r²SCAN+rVV10 relaxation of a slab in our DFT code, 3 runs (45 to 65 atoms): 55 to 641 s each on 16 vCPUs (AMD EPYC, Intel Xeon).", "r²SCAN+rVV10 single point of a slab in our DFT code, 3 runs (45 to 65 atoms): 44 to 133 s each on 16 vCPUs (AMD EPYC).", "r²SCAN+rVV10 relaxation of a slab in our DFT code (20 atoms): 280 s on 16 vCPUs (AMD EPYC).", "r²SCAN+rVV10 single point of a slab in our DFT code, 2 runs (20 to 65 atoms): 78 to 572 s each on 16 vCPUs (AMD EPYC).", "r²SCAN+rVV10 relaxation of a slab in our DFT code (65 atoms): 1,319 s on 16 vCPUs (AMD EPYC)."]}